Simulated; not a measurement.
{"formula": "Na3LiPu3S8", "space_group": "R-3m", "property": "band gap", "method": {"name": "HSE06, without phonons or spin–orbit coupling", "program": "dft", "known_error": "We have no test on such magnets, and in our tests on four magnetic dioxides of actinides HSE06 missed the measured gap by 0.3 eV on average."}, "notes": ["Whether the gap is direct is judged in the zone of the magnetic cell, which is twice as large as the crystal's primitive cell and folds its bands.", "Spin–orbit coupling, which is left out, splits a partly filled f shell, and may change this gap markedly.", "The remaining notes are on the crystal's structure and ground state.", "A partly filled 5f shell has several states in r²SCAN, and a calculation can end in one that is up to 0.1 eV per atom above the lowest, with another gap and another ranking of the magnetic orders.", "r²SCAN puts the filled 5f levels of plutonium too high and the empty ones too low, so the real gap may be much wider than r²SCAN's.", "r²SCAN can choose the wrong magnetic order, or give one to a crystal that really has none."], "caution": "The crystal's structure or ground state is in some doubt; see the notes after the results.", "values": {"band_gap_eV": 1.42, "gap_type": "direct", "least_direct_gap_eV": 1.42, "band_gap_with_spin_orbit_eV": null}, "structure": {"cell": {"a": 7.918, "c": 19.645}, "sites": [["Na", "9d", 0.5, 0, 0.5], ["Li", "3a", 0, 0, 0], ["Pu", "9e", 0.5, 0, 0], ["S", "6c", 0, 0, 0.2555], ["S", "18h", 0.1622, 0.8378, 0.5941]], "relaxed_in": "r²SCAN", "starting_structure": "a calculated one from the Alexandria database"}, "ground_state": {"method": "r²SCAN", "program": "dft", "energy_above_hull_meV_per_atom": 68, "band_gap_eV": 0.63, "band_gap_with_spin_orbit_eV": 0.63, "magnetic_order": "antiferromagnetic", "kind_of_order_is_decided_in_this_method": false}, "notes_on_the_results": {"notes": ["HSE06 with spin–orbit coupling isn't set up here for magnets. The change that the coupling makes in r²SCAN would leave a gap of 1.42 eV, but what it does to this partly filled shell there needn't hold in HSE06.", "The remaining notes are on the crystal's structure and ground state.", "The ground state's moments on plutonium are the spins alone, without the orbital moments that spin–orbit coupling brings. The real moments on plutonium, and their order, may be quite different, or they may vanish.", "The magnetic order is undecided, since the lowest states are too close to rank with confidence.", "In its magnetic order, a distortion strains the crystal by up to 0.4% and shifts atoms by up to 0.01 Å, which is averaged out in the structure that is given."]}, "run_times": {"this_property": ["HSE06 single point with band energies, 2 runs (30 atoms, 15 k-points, bands at 7 k-points, spin-polarised): 32 to 45 min each on 32 vCPUs (Intel Xeon).", "PBEsol+U single point, 2 runs (30 atoms, 4 k-points, spin-polarised): 25 s to 7.0 min each on 4 vCPUs (Intel Xeon).", "PBEsol+U search for the lowest filling of the orbitals (30 atoms, 4 k-points, spin-polarised, light settings): 6.0 min on 4 vCPUs (Intel Xeon).", "Together these used 42 vCPU-hours."]}}